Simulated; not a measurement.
{"formula": "C6H4CsNO3", "space_group": "P2_1/c", "property": "point defect", "of": {"defect": "Cl on O's site", "site": ["O", "4e", 0.1438, 0.4945, 0.1576]}, "method": {"name": "DD-RSH-CAM supercell at one k-point, with the atoms held where r²SCAN+rVV10 left them after a search in PBEsol, and corrected for its size", "program": "VASP 6.6.1, with our DFT code for the band gap and the permittivities, and pydefect 0.10.1 for the correction", "known_error": "Seventeen donors' levels were 0.19 eV from measured ones on average, but the six deeper than 0.1 eV were 0.4 off and the worst 1.7."}, "notes": ["Only the nearest neighbours are listed, so longer bonds may be left out.", "The remaining notes are on the crystal's structure and ground state.", "The gap in r²SCAN+rVV10 is typically 20 to 30% too narrow, by our tests."], "caution": "Some of these results are doubtful; see the notes after them.", "structure": {"cell": {"a": 8.124, "b": 7.637, "c": 11.691, "beta": 91.81}, "sites": [["Cs", "4e", 0.0095, 0.1448, 0.1293], ["C", "4e", 0.2112, 0.6348, 0.1298], ["C", "4e", 0.2638, 0.1539, 0.3862], ["C", "4e", 0.337, 0.0095, 0.3405], ["C", "4e", 0.3615, 0.2038, 0.93], ["C", "4e", 0.397, 0.6327, 0.1226], ["C", "4e", 0.4906, 0.0041, 0.6632], ["O", "4e", 0.1438, 0.4945, 0.1576], ["O", "4e", 0.1415, 0.7204, 0.6112], ["O", "4e", 0.3035, 0.0677, 0.9731], ["N", "4e", 0.4704, 0.7235, 0.5788], ["H", "4e", 0.131, 0.1659, 0.3904], ["H", "4e", 0.2613, 0.5952, 0.8044], ["H", "4e", 0.3979, 0.6213, 0.5483], ["H", "4e", 0.4294, 0.1172, 0.6975]], "relaxed_in": "r²SCAN+rVV10", "starting_structure": "a measured one from the Crystallography Open Database"}, "values": {"host_band_gap_eV": 5.58, "stable_charges": [1, 0, -1], "transition_levels": [{"charges": "+1/0", "above_valence_band_eV": 2.86, "below_conduction_band_eV": 2.71}, {"charges": "0/-1", "above_valence_band_eV": 4.89, "below_conduction_band_eV": 0.69}]}, "ground_state": {"method": "r²SCAN+rVV10", "program": "our DFT code", "energy_above_hull_meV_per_atom": 153, "magnetic_order": "none"}, "notes_on_the_results": {"notes": ["Charges from +1 to −1 were calculated, in a supercell of 120 atoms whose images lie 11.1 Å apart. There, at one mean-value k-point, away from Γ, VASP relaxed twelve defect structures with PBEsol, and then, with r²SCAN+rVV10, the best at each charge that the defect held. A relaxation stops, often at its first step in the second functional, once it is predicted to gain under 4 meV more in the first or 8 meV in the second, and that gain is counted. One that runs out of steps may have up to 50 meV left. The size correction (after Kumagai and Oba) uses a static permittivity of 4.3 to 4.7 by axis. Of three sites it is on the one that is lowest at a charge of +1, by 0.18 and 0.20 eV in PBEsol. Its other charges were started only there, and on another site its levels may differ.", "VASP then ran DD-RSH-CAM on three of the defect's structures and on the perfect cell, with the atoms held. Those are the states that were stable in r²SCAN or might become so, and the hybrid hasn't tested any other charge. The valence-band top is the perfect cell's highest level, moved by r²SCAN's step from its k-point to the true top, and the gap of 5.6 eV is DD-RSH-CAM's by our DFT code. DD-RSH-CAM's share of exact exchange falls from 100% at short range to 37% at long range, which is the inverse of the crystal's electronic permittivity, and is half way between at 0.4 Å.", "As the Fermi level rises through the gap, the defect's charge goes from +1 to 0, then −1. (+1/0) lies 2.86 eV above the valence-band top and 2.71 eV below the conduction-band bottom. (0/−1) lies 4.89 eV above the valence-band top and 0.69 eV below the conduction-band bottom.", "Counting from the valence-band top, the study from r²SCAN+rVV10's energies, in HSE06's gap of 3.8 eV, has (+1/0) at 1.80 eV; (0/−1) at 3.57 eV. That puts (+1/0) 1.97 eV and (0/−1) 0.21 eV below HSE06's conduction-band bottom. Not all of that study's levels are settled.", "At a charge of +1, it has 1 C at 1.76 Å, where O had 1 C at 1.25 Å, and lies 0.4 Å off the site. At a charge of 0, with one unpaired electron and 85% of the atoms' spin on one O, three C and one N, it has 1 C at 1.81 Å, where O had 1 C at 1.25 Å, and lies 0.4 Å off the site. At a charge of −1, it has 1 C at 1.84 Å, where O had 1 C at 1.25 Å, and lies 0.3 Å off the site.", "At a charge of −1, DD-RSH-CAM leaves a force of 2.0 eV/Å, net of any in the perfect cell, on an atom, so that state might gain up to some tenths of an eV by relaxing.", "In the study in r²SCAN, the last electron at a charge of −1 is bound hardly more deeply, if at all, than one that traps itself in the perfect crystal, which gains 0.53 eV with its self-interaction avoided. So it may belong or pass to the host, and that charge may not be stable. In our tests on nine oxides of Zn, Cd or main-group metals, DD-RSH-CAM's gap was always wider than the measured one, by 0.7 eV on average. So this gap may be too wide, and levels may lie nearer one edge or both than is given.", "The remaining notes are on the crystal's structure and ground state.", "Its volume ends 5% smaller than in the measured structure from which it began."]}, "run_times": {"this_property": ["Our DFT code, r²SCAN DFPT permittivity and Born charges with their ground state (60 atoms, 18 k-points, further k-points of its own for the field's response): 25 s on 16 vCPUs (AMD EPYC).", "Our DFT code, RPA@r²SCAN dielectric matrix at one q-point with its ground state (60 atoms, 1 k-point, 3,024 empty bands, 100 eV screening cutoff): 5.0 min on 16 vCPUs (Intel Xeon).", "Our DFT code, DD-RSH-CAM single point (60 atoms, 18 k-points): 5.6 min on 32 vCPUs (Intel Xeon).", "Our DFT code, DD-RSH-CAM's screened stand-in single point with band energies (60 atoms, 18 k-points, bands at 4 k-points): 8.5 min on 32 vCPUs (Intel Xeon).", "Our DFT code, r²SCAN single point, 2 runs (60 atoms): 10 s (18 k-points) and 18 s (60 k-points) on 16 vCPUs (AMD EPYC).", "Our DFT code, r²SCAN single point with band energies, 4 runs (60 atoms): from 11 s (24 k-points, bands at 4 k-points) to 26 s (18 k-points, bands at 48 k-points) on 16 vCPUs (AMD EPYC), summing to 69 s.", "Our DFT code, HSE06 single point with band energies (60 atoms, 18 k-points, bands at 4 k-points): 5.3 min on 32 vCPUs (AMD EPYC).", "Our DFT code, r²SCAN DFPT Γ-point phonons, permittivity and Born charges with their ground state (60 atoms, 18 k-points, further k-points of its own for the field's response): 2.7 min on 16 vCPUs (AMD EPYC).", "pydefect, finite-size charge corrections, 13 runs: 3 to 4 s each on 4 vCPUs (AMD EPYC), summing to 43 s.", "Its runs, timed or not, include those on the perfect crystal, and the semilocal search for the defect's structures."]}}